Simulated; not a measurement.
{"formula": "AsS2", "space_group": "P2_1", "property": "point defect", "of": {"defect": "N on S's site", "site": ["S", "2a", 0.3186, 0.5054, 0.9783]}, "method": {"name": "HSE06 supercell at one k-point, with the atoms held where r²SCAN+rVV10 left them after a search in PBEsol, and corrected for its size", "program": "VASP 6.6.1, with our DFT code for the band gap and the permittivities, and pydefect 0.10.1 for the correction", "known_error": "Only two deep acceptors' levels were checked, which were 0.06 and 0.13 eV deeper than measured."}, "notes": ["Only the nearest neighbours are listed, so longer bonds may be left out.", "The remaining notes are on the crystal's structure and ground state.", "The gap in r²SCAN+rVV10 is typically 20 to 30% too narrow, by our tests."], "caution": "The crystal's structure or ground state is in some doubt; see the notes after the results.", "values": {"host_band_gap_eV": 2.06, "stable_charges": [0, -1], "transition_levels": [{"charges": "0/-1", "above_valence_band_eV": 0.92, "below_conduction_band_eV": 1.14}]}, "structure": {"cell": {"a": 7.154, "b": 10.007, "c": 7.922, "beta": 106.16}, "sites": [["As", "2a", 0.0355, 0, 0.3759], ["As", "2a", 0.1107, 0.5092, 0.1562], ["As", "2a", 0.2676, 0.2839, 0.9375], ["As", "2a", 0.4055, 0.2906, 0.4684], ["S", "2a", 0.0509, 0.2848, 0.6594], ["S", "2a", 0.0532, 0.2877, 0.1117], ["S", "2a", 0.237, 0.9742, 0.6592], ["S", "2a", 0.2693, 0.0007, 0.2194], ["S", "2a", 0.3186, 0.5054, 0.9783], ["S", "2a", 0.3191, 0.5065, 0.4359], ["S", "2a", 0.3616, 0.7885, 0.6858], ["S", "2a", 0.3957, 0.8154, 0.2457]], "relaxed_in": "r²SCAN+rVV10", "starting_structure": "a calculated one from the Materials Project"}, "ground_state": {"method": "r²SCAN+rVV10", "program": "our DFT code", "energy_above_hull_meV_per_atom": 18, "magnetic_order": "none"}, "notes_on_the_results": {"notes": ["Charges from +1 to −1 were calculated, in a supercell of 72 atoms whose images lie 10.0 Å apart. There, at one mean-value k-point, away from Γ, VASP relaxed nine defect structures with PBEsol, and then, with r²SCAN+rVV10, the best at each charge that the defect held. A relaxation stops, often at its first step in the second functional, once it is predicted to gain under 4 meV more in the first or 8 meV in the second, and that gain is counted. One that runs out of steps may have up to 50 meV left. The size correction (after Kumagai and Oba) uses a static permittivity of 7.4 to 13.7 by axis. Of three sites it is on the one that is lowest at a charge of −1, by 0.02 and 0.02 eV in PBEsol. Its other charges were started only there, and on another site its levels may differ. Of the eight sites that S has, only three were calculated.", "VASP then ran HSE06 on three of the defect's structures and on the perfect cell, with the atoms held. Those are the states that were stable in r²SCAN or might become so, and the hybrid hasn't tested any other charge. The valence-band top is the perfect cell's highest level, moved by r²SCAN's step from its k-point to the true top, and the gap of 2.1 eV is HSE06's by our DFT code.", "As the Fermi level rises through the gap, the defect's charge goes from 0 to −1. (0/−1) lies 0.92 eV above the valence-band top and 1.14 eV below the conduction-band bottom. No positive state was found to be stable in the gap (though the crossing (+1/0) lies only 0.31 eV inside the valence band).", "Counting from the valence-band top, the study from r²SCAN+rVV10's energies, in the same gap, has (0/−1) at 0.86 eV.", "At a charge of −1, it has 3 As at 1.87 to 2.13 Å, where S had 2 As at 2.26 to 2.32 Å, and lies 0.8 Å off the site. At a charge of 0, with one unpaired electron and 85% of the atoms' spin on two S, it has 3 As at 1.91 Å, where S had 2 As at 2.26 to 2.32 Å, and lies 0.8 Å off the site, and one As atom has moved 0.9 Å towards the defect's site.", "The remaining notes are on the crystal's structure and ground state.", "Only estimates put some other structures of this formula higher, so one may still be lower. They rest partly on a stored DFT result in ABINIT's r²SCAN, shifted by a fit to the scale of our DFT code's r²SCAN+rVV10, and partly on a structure that a learned potential relaxed, and DFT didn't."]}, "run_times": {"this_property": ["Our DFT code, r²SCAN single point (24 atoms, 20 k-points): 17 s on 4 vCPUs (AMD EPYC).", "Our DFT code, r²SCAN single point (24 atoms, 72 k-points): 19 s on 16 vCPUs (AMD EPYC).", "Our DFT code, r²SCAN single point with band energies, 2 runs (24 atoms): 12 s (40 k-points, bands at 4 k-points) and 29 s (20 k-points, bands at 69 k-points) on 16 vCPUs (AMD EPYC).", "Our DFT code, r²SCAN single point with band energies (24 atoms, 20 k-points, bands at 5 k-points): 25 s on 4 vCPUs (AMD EPYC).", "Our DFT code, HSE06 single point (24 atoms, 36 k-points): 2.6 min on 32 vCPUs (AMD EPYC).", "Our DFT code, r²SCAN DFPT Γ-point phonons, permittivity and Born charges with their ground state (24 atoms, 40 k-points, 40-point k-mesh for the density and further k-points of its own for the field's response): 3.9 min on 16 vCPUs (AMD EPYC).", "pydefect, finite-size charge corrections, 10 runs: 2 to 4 s each on 4 vCPUs, summing to 30 s.", "Its runs, timed or not, include those on the perfect crystal, and the semilocal search for the defect's structures."]}}